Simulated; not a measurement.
{"material": "Fm-3m ScS(100) on Pm-3m Fe₄N(100)", "family": "joints between two conductors", "design": {"substrate": "Fe4N", "film": "ScS", "fit": 1}, "method": "One abrupt interface between two stoichiometric slabs in vacuum, at 0 K, with the film strained to the substrate. Indices are on the axes of each space group's standard setting. Each crystal was relaxed beforehand in r²SCAN+rVV10 in VASP. The learned potential PET-MAD ranked its faces and endings, and with D3 chose the arrangement, and but for magnetic metals and some other magnets set the film's thinning and inner displacements and each slab's far face, which DFT holds as they are. r²SCAN+rVV10 in our DFT code (PAW, 480 eV, dipole correction) relaxed up to 6 Å on each side of the interface, and the same atoms of each slab alone, for up to three pairs of endings. The values are those of the pair with the highest work of separation less the cost of its two cuts, which is the potential's less what the bare slabs gain in DFT.", "check_against_measurements": {"summary": "The works were compared with published values for 30 pairs. The 6 pairs of solid elements, whose values rest on estimated surface energies, were 0.27 J/m² off (root mean square), but the 24 of a metal on a carbide, nitride or boride, mostly measured as liquid drops and then raised by 28% (the median by which the solid metals' calculated surface energies exceed their liquids' measured surface tensions), were 1.3 J/m² too high on average, and their differences hardly beat predicting none (1.15 against 1.26 J/m²). The work functions of 41 faces, nearly all of elements, were 0.31 eV off, and 0.11 eV too low on average. Works between other compounds, and the distance, are unchecked. About a fifth of the library was added after this comparison: most of its magnets, ordered alloys and semimetals, every crystal of over 24 atoms, and those with Pr, Nd or a noble gas.", "properties": {"work of separation": {"bar": "missed, with an error in a change of 1.18 J/m², against a bar of 0.45 and 1.44 for predicting no change", "least_change_taken_as_resolved": "1.45 J/m²"}, "contact potential": {"bar": "missed, with an error in a change of 0.41 eV, against a bar of 0.30 and 0.82 for predicting no change", "least_change_taken_as_resolved": "0.45 eV"}}}, "warnings": ["r²SCAN often makes a magnetic metal's moments too large, as it may Fe₄N's.", "Nothing tests how far the two crystals would react in time, or whether this interface could be grown. Other faces, endings or oxygen contents can give very different values."], "substrate": {"formula": "Fe4N", "space_group": "Pm-3m", "lattice_lengths_A": [3.789, 3.789, 3.789], "face": "(100)", "cells_in_the_ending": 1, "outer_planes_before_relaxing": "Fe₂, Fe₂N at 1.9 Å", "on_the_relaxed_bare_face": "each element's outermost atom lies at a depth of 0.0 Å for Fe and 2.0 Å for N", "bare_work_function_eV": 4.17}, "film": {"formula": "ScS", "space_group": "Fm-3m", "lattice_lengths_A": [5.205, 5.205, 5.205], "face": "(100)", "cells_in_the_ending": 1, "outer_planes_before_relaxing": "ScS, ScS at 2.6 Å", "on_the_relaxed_bare_face": "each element's outermost atom lies at a depth of 0.0 Å for S and 0.3 Å for Sc", "note": "The lattice lengths are the unstrained crystal's, and the bare levels the strained film's.", "bare_work_function_eV": 2.73}, "fit": "1 cell of ScS(100) on 1 of Fe₄N(100), with [01-1] along [010], in 14.4 Å² and 30 atoms; the film is strained by +3.0% and +3.0% in the plane and −0.7% along its normal", "values": {"work_of_separation_J_per_m2": 2.21, "shortest_distance_across_A": 2.55, "contact_potential_eV": -1.44}, "standard_errors": {}, "definitions": {"work_of_separation_J_per_m2": "The energy to part the interface into two relaxed slabs, with the film still strained.", "shortest_distance_across_A": "The shortest distance between an atom of the substrate and one of the film.", "contact_potential_eV": "The film's work function less the substrate's, on the bare faces that join."}, "search": ["the learned potential PET-MAD, with D3's dispersion, relaxed 32 placings of 2 pairs of endings, and has a work of separation of 3.70 J/m² for this one", "Fe₄N ends, before relaxing and in one cell of its face, in Fe₂, Fe₂N at 1.9 Å", "ScS ends, before relaxing and in one cell of its face, in ScS, ScS at 2.6 Å", "the potential has no spin, and was given Cr in place of Fe", "in the search, magnetic Fe₄N kept its bulk's structure throughout"], "other_endings": ["in the same DFT with Fe₄N ending in Fe₂N, Fe₂ at 1.9 Å, which ranks 0.10 J/m² behind: contact potential −1.55 eV and work of separation 2.01 J/m², with a bare work function of 4.28 eV for Fe₄N and Sc–N nearest across (its joined cell's furthest atom, of Fe, moved 0.46 Å)"], "bonding": "shortest distance across 2.55 Å (S–Fe, the film's atom first); contacts within 1.17 times their covalent radii and 0.7 Å of both atoms' shortest: S–Fe 27.9 per nm² at 2.55–2.67 Å, Sc–Fe 27.9 per nm² at 2.76–2.88 Å", "magnetism": ["bulk Fe₄N is ferromagnetic, with 2.7 to 3.1 µB on Fe and 10.9 µB for each formula unit, which came lowest from 6 collinear starts in VASP's r²SCAN before it was relaxed, by 132 meV for each magnetic atom; longer and non-collinear orders weren't tried, and the real crystal's may differ", "in our DFT code's spheres, which differ from VASP's, its magnetic atoms nearest the interface have 2.3 to 2.9 µB on Fe, against 3.0 to 3.1 µB on Fe at the bare face; inside the slab they have 2.5 to 3.1 µB on Fe", "with spins started as in the bulk, the joined cell has 43.2 µB, and its parts 45.1"], "moments_of_the_structures_atoms_bohr_magnetons": [2.71, 2.72, 0.06, 3.09, 2.53, 2.51, 2.51, 0.08, 3.11, 2.51, 2.52, 2.51, 0.07, 3.11, 2.47, 2.44, 2.39, 0.04, 2.91, 2.33, 0.03, 0.0, 0.02, 0.0, 0.04, 0.0, 0.02, -0.0, -0.26, 0.03], "structure": {"cell_A": [[3.789, 0.0, 0.0], [0.0, 3.789, 0.0], [0.0, 0.0, 40.32]], "symbols": "Fe Fe N Fe Fe Fe Fe N Fe Fe Fe Fe N Fe Fe Fe Fe N Fe Fe Sc S Sc S Sc S Sc S Sc S", "substrate_atoms": 20, "positions_from_the_learned_potential_A": [[0.0, 1.89, 7.4], [1.89, 0.0, 7.4], [1.89, 1.89, 7.4], [0.0, 0.0, 9.29], [1.89, 1.89, 9.29], [0.0, 1.89, 11.19], [1.89, 0.0, 11.19], [1.89, 1.89, 11.19], [0.0, 0.0, 13.08], [1.89, 1.89, 13.08], [0.0, 1.89, 14.98], [1.89, 0.0, 14.98], [1.89, 1.89, 14.98], [0.0, 0.0, 16.87], [1.89, 1.89, 16.87], [0.0, 1.89, 18.77], [1.89, 0.0, 18.77], [1.89, 1.89, 18.77], [0.0, 0.0, 20.66], [1.89, 1.89, 20.66], [1.9, 3.79, 32.65], [0.0, 1.89, 32.92], [0.01, 1.9, 30.26], [1.9, 0.0, 30.2], [1.9, 0.0, 27.67], [0.0, 1.9, 27.67], [0.0, 1.89, 25.04], [1.89, 3.79, 25.15], [1.89, 0.0, 22.66], [3.79, 1.9, 22.15]], "relaxed_positions_A": [[0.0, 1.89, 7.4], [1.89, 0.0, 7.4], [1.89, 1.89, 7.4], [0.0, 0.0, 9.29], [1.89, 1.89, 9.29], [0.0, 1.89, 11.19], [1.89, 0.0, 11.19], [1.89, 1.89, 11.19], [0.0, 0.0, 13.08], [1.89, 1.89, 13.08], [0.0, 1.89, 14.98], [1.89, 0.0, 14.98], [1.89, 1.89, 14.98], [0.0, 0.0, 16.88], [1.89, 1.9, 16.86], [0.0, 1.9, 18.66], [1.9, 0.0, 18.82], [1.89, 1.9, 18.75], [0.0, 0.0, 20.5], [1.9, 1.9, 20.67], [1.9, 3.79, 32.67], [0.0, 1.89, 32.95], [0.0, 1.9, 30.29], [1.9, 0.0, 30.22], [1.89, 0.0, 27.69], [0.0, 1.9, 27.69], [0.0, 1.9, 25.05], [1.9, 3.79, 25.16], [1.9, 0.0, 22.67], [3.79, 1.9, 22.37]], "largest_force_eV_per_A": 0.007}, "run_times": ["structure search with the learned potential PET-MAD and D3 (30 atoms): 89 s on 16 vCPUs (AMD EPYC).", "r²SCAN+rVV10 relaxation of a slab in our DFT code, 5 runs (10 to 30 atoms): 18 to 758 s each on 16 vCPUs (AMD EPYC, Intel Xeon).", "r²SCAN+rVV10 single point of a slab in our DFT code, 5 runs (10 to 30 atoms): 9 to 253 s each on 16 vCPUs (AMD EPYC, Intel Xeon)."]}